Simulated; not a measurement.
{"formula": "Na2Pt(SeO3)2", "space_group": "C2/m", "property": "relaxed structure and formation energy", "method": {"name": "r²SCAN", "program": "dft", "known_error": "On oxides and halides in our tests, it missed measured formation enthalpies by 0.07 eV per atom and volumes by 1% on average. Its competing phases and elements may have used any of our builds. Put on one zero, their energies agreed within 0.13 meV per atom in nine of ten, but about one magnetic run in fifty ended in another state."}, "notes": ["A learned potential took the relaxation's first steps, and DFT finished it. No distortion of lower symmetry was looked for, except any that an order of spins or orbitals brings, so the crystal may be unstable against one.", "The values with spin–orbit coupling rest on a further run, with no atom moved. All the others leave it out.", "The hull is built from a list of measured and predicted phases of these elements, in the same method. Most of those were relaxed by a learned potential and then loosely by DFT, which in a few left the potential's cell as it was.", "In our tests the cohesive energies of 22 transition metals missed by 0.4 eV per atom on average, and a compound carries its elements' errors in proportion.", "A label such as O1 counts that element's sites, in the structure's order.", "The formation energy is relative to bcc Na, fcc Pt, trigonal Se and O₂ molecules.", "Our list of phases has no other structure of this formula, so none was compared.", "In our tests on compounds of Rh, Ir, Pd, Pt or Au with oxygen or a halogen, the gap in r²SCAN was typically 30 to 50% narrower than HSE06's, which may itself be too wide.", "With spin–orbit coupling a gap in r²SCAN is usually too narrow, so it needn't be nearer the real one than the gap without."], "values": {"formation_energy_eV_per_atom": -1.142, "energy_above_hull_meV_per_atom": 34, "cohesive_energy_eV_per_atom": 3.86, "band_gap_eV": 2.14, "gap_is_direct": false, "least_direct_gap_eV": 2.15, "density_g_per_cm3": 4.73, "volume_Å3_per_atom": 15.81, "magnetic_order": "none", "formation_energy_with_spin_orbit_eV_per_atom": -1.139, "band_gap_with_spin_orbit_eV": 2.03, "least_direct_gap_with_spin_orbit_eV": 2.04, "dimensions_of_bonding": 3, "is_polar": false, "nearest_neighbours_Å": {"Se–O": 1.65, "Pt–O": 2.02, "Na–O": 2.28}, "neighbours": {"Na": "6 O at 2.28 to 2.48 Å [distorted NaO₆ trigonal prism]", "Pt": "4 O at 2.02 Å [PtO₄ square, angles 85 to 95°]", "Se": "3 O (1 at 1.65 and 2 at 1.75 Å) [SeO₃ trigonal pyramid]", "O1": "1 Se at 1.65 Å and 2 Na at 2.28 and 2.39 Å", "O2": "1 Se at 1.75 Å, 1 Pt at 2.02 Å (Se–O–Pt 130°) and 2 Na at 2.41 and 2.48 Å"}, "shortest_distances_of_other_pairs_Å": {"Na–Pt": 3.48, "Na–Na": 3.53}, "lowest_mixture_of_other_formulas": [{"formula": "Na2SeO4", "space_group": "Fddd", "share_of_atoms": 0.599, "formation_energy_eV_per_atom": -1.49, "structure_is_from": "the Materials Project"}, {"formula": "Pt(SeO3)2", "space_group": "Pa-3", "share_of_atoms": 0.219, "formation_energy_eV_per_atom": -0.719, "structure_is_by_analogy": true}, {"formula": "Na3Pt12O16", "space_group": "Fm-3", "share_of_atoms": 0.111, "formation_energy_eV_per_atom": -0.843, "structure_is_from": "the Materials Project"}, {"formula": "PtSe2", "space_group": "P-3m1", "share_of_atoms": 0.071, "formation_energy_eV_per_atom": -0.458, "structure_is_from": "the Materials Project"}], "energy_above_that_mixture_meV_per_atom": 34}, "structure": {"cell": {"a": 11.236, "b": 5.349, "c": 6.766, "beta": 121.18}, "sites": [["Na", "4i", 0.3559, 0, 0.2141], ["Pt", "2a", 0, 0, 0], ["Se", "4i", 0.2986, 0, 0.6987], ["O", "4i", 0.4078, 0, 0.6045], ["O", "8j", 0.1544, 0.2542, 0.1045]], "relaxed_in": "r²SCAN", "before_relaxation": {"source": "a calculated one from the Alexandria database", "space_group": "C2/m", "cell": {"a": 11.408, "b": 5.435, "c": 6.934, "beta": 120.65}, "sites": [["Na", "4i", 0.3551, 0, 0.213], ["Pt", "2a", 0, 0, 0], ["Se", "4i", 0.3024, 0, 0.7022], ["O", "4i", 0.4096, 0, 0.6042], ["O", "8j", 0.1527, 0.2528, 0.1035]]}}, "notes_on_the_results": {"notes": ["Through its 6 O, Na shares edges with 3 Na, 1 Pt and 1 Se, and corners with 2 Pt and 4 Se. Through its 4 O, Pt shares edges with 2 Na, and corners with 4 Na and 4 Se. Through its 3 O, Se shares an edge with 1 Na, and corners with 4 Na and 2 Pt.", "No moments survive from a start with parallel spins.", "The band gap is indirect, from a point near k = (0.83, 0.5, −0.4) to a point near k = (0, 0.43, 0.5). At their nearest, the two edges' k-points lie 0.14 Å⁻¹ apart. The least direct gap lies at a point near k = (0, 0.44, 0.5). Here k is in the reciprocal axes of the conventional cell."]}, "run_times": {"relaxation_and_ground_state": ["The learned potential PET-MAD, first guess at the structure, which DFT may not use (11 atoms): 11 s on 4 vCPUs (Intel Xeon).", "r²SCAN single point, 3 runs (11 atoms): from 9 s (36 k-points) to 17 s (60 k-points, spin-polarised) on 4 vCPUs, summing to 36 s.", "r²SCAN relaxation (11 atoms, 60 k-points, 7 steps): 11 s on 4 vCPUs (AMD EPYC).", "r²SCAN single point with band energies (11 atoms, 60 k-points, bands at 117 k-points): 9 s on 16 vCPUs (Intel Xeon).", "r²SCAN single point with band energies (11 atoms, 60 k-points, bands at 24 k-points): 9 s on 4 vCPUs (Intel Xeon).", "r²SCAN+SOC single point with band energies, 2 runs (11 atoms, 36 k-points): 10 s (bands at 15 k-points) and 14 s (with a search for the band edges over many further k-points) on 16 vCPUs (Intel Xeon).", "Together these used 13 vCPU-minutes."]}}